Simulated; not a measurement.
{"formula": "Ba3Er2P4S16", "space_group": "Pbcn", "property": "the gap and the moments in a hybrid functional", "method": {"name": "a hybrid functional, starting from the crystal as relaxed in r²SCAN", "program": "dft", "settings": {"hybrid": "PBE0"}, "run_in": "PBE0", "as_run": ["The DFT code calculated the crystal as relaxed in r²SCAN, with no atom moved, in PBE0, which has 25% exact exchange at every range, with the rest of exchange and correlation from PBE."], "in_general": "Bands and any moments are made self-consistent in the hybrid from the ground state's magnetic order, with atoms held and without spin–orbit coupling. The less a crystal screens, the more exact exchange it needs. In our tests against 125 nonmagnetic solids' measured gaps, HSE06 was mostly nearer where PBE0 gave under 5 eV, which averaged 0.5 too wide. PBE0 was nearer above. Beyond 6.5 eV both fell short. The DFT code gives the levels and the moments, and our own scripts find the band edges among them.", "caveats": ["The 4f electrons of Er are held in the core, so these bands lack their levels, some of which may really lie inside a gap.", "Our PAW files hold the 4f electrons of Er in the core, as those of a trivalent ion, so its 4f moments and levels are left out unless a method treats that shell by name."]}, "notes": ["The DFT code calculated the crystal as relaxed in r²SCAN, with no atom moved, in PBE0, which has 25% exact exchange at every range, with the rest of exchange and correlation from PBE.", "The 4f electrons of Er are held in the core, so these bands lack their levels, some of which may really lie inside a gap."], "values": {"band_gap_by_PBE0_in_eV": 4.14}, "structure": {"cell": {"a": 19.251, "b": 10.324, "c": 12.657}, "sites": [["Ba", "4c", 0, 0.117, 0.25], ["Ba", "8d", 0.2269, 0.2103, 0.6086], ["Er", "8d", 0.0731, 0.3721, 0.8874], ["P", "8d", 0.102, 0.495, 0.14], ["P", "8d", 0.131, 0.0643, 0.9514], ["S", "8d", 0.0159, 0.3881, 0.0984], ["S", "8d", 0.0321, 0.1217, 0.9152], ["S", "8d", 0.068, 0.3209, 0.6706], ["S", "8d", 0.1472, 0.0709, 0.1125], ["S", "8d", 0.1499, 0.1138, 0.3938], ["S", "8d", 0.1512, 0.4339, 0.2701], ["S", "8d", 0.1666, 0.4955, 0.5138], ["S", "8d", 0.191, 0.2106, 0.8854]], "relaxed_in": "r²SCAN", "starting_structure": "a measured one from the Crystallography Open Database"}, "notes_on_the_results": {"notes": ["Band gap (PBE0): 4.14 eV, indirect, from Γ to a point near k = (0.04, 0.21, 0.22). At their nearest, the two edges' k-points lie 0.17 Å⁻¹ apart. The least direct gap is 4.16 eV, at a point near k = (0, 0, 0.17). r²SCAN's own gap is 2.75 eV, and its least direct gap is 2.77 eV. Here k is in the reciprocal axes of the conventional cell."]}, "run_times": {"this_calculation": ["PBE0 single point with band energies (100 atoms, 2 k-points, bands at 2 k-points): 3.1 h on 32 vCPUs (Intel Xeon)."]}}